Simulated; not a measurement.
{"formula": "BaSr4Au2O8", "space_group": "I4/mmm", "property": "point defect", "of": {"defect": "Ba vacancy"}, "method": {"name": "DD-RSH-CAM supercell at one k-point, with the atoms held where r²SCAN left them after a search in PBEsol, and corrected for its size", "program": "VASP 6.6.1, with our DFT code for the band gap and the permittivities, and pydefect 0.10.1 for the correction"}, "notes": ["Charges from +2 to −2 were calculated, in a supercell of 60 atoms whose images lie 10.7 Å apart. There, at one mean-value k-point, away from Γ, VASP relaxed 16 defect structures with PBEsol, and then, with r²SCAN, the best at each charge that the defect held. A relaxation stops, often at its first step in the second functional, once it is predicted to gain under 4 meV more in the first or 8 meV in the second, and that gain is counted. One that runs out of steps may have up to 50 meV left. The size correction (after Kumagai and Oba) uses a static permittivity of 12.4 to 13.4 by axis.", "At a charge of 0 or above, the vacancy's holes can bond the anions around it in many ways. So further starting structures brought those anions together, or moved one towards the empty site. The most promising new structures, if any, were also relaxed in r²SCAN, and count where it finds them clearly lower. A still lower one isn't ruled out.", "The remaining notes are on the crystal's structure and ground state.", "In our tests on compounds of Rh, Ir, Pd, Pt or Au with oxygen or a halogen, the gap in r²SCAN was typically 30 to 50% narrower than HSE06's, which may itself be too wide."], "caution": "Some of these results are doubtful; see the notes after them.", "values": {"host_band_gap_eV": 4.4, "stable_charges": [0, -2], "further_charges_may_be_stable": true, "transition_levels": [{"charges": "0/-2", "above_valence_band_eV": 1.34, "below_conduction_band_eV": 3.06}]}, "structure": {"cell": {"a": 8.434, "c": 6.584}, "sites": [["Ba", "2a", 0, 0, 0], ["Sr", "8h", 0.2784, 0.2784, 0], ["Au", "4d", 0, 0.5, 0.25], ["O", "16n", 0, 0.2603, 0.2432]], "relaxed_in": "r²SCAN", "starting_structure": "a calculated one, made by putting other elements into a structure from the Materials Project or the Crystallography Open Database and relaxing it with the learned potential PET-OMat"}, "ground_state": {"method": "r²SCAN", "program": "our DFT code", "energy_above_hull_meV_per_atom": 0, "magnetic_order": "none"}, "notes_on_the_results": {"notes": ["VASP then ran DD-RSH-CAM on three of the defect's structures and on the perfect cell, with the atoms held. Those are the states that were stable in r²SCAN or might become so, and the hybrid hasn't tested any other charge. The valence-band top is the perfect cell's highest level, moved by r²SCAN's step from its k-point to the true top, and the gap of 4.4 eV is DD-RSH-CAM's by our DFT code. These values leave out spin–orbit coupling, which narrows the ground state's gap by 0.04 eV. DD-RSH-CAM's share of exact exchange falls from 100% at short range to 23% at long range, which is the inverse of the crystal's electronic permittivity, and is half way between at 0.3 Å. Where a band edge is made of d levels whose shell isn't full, DD-RSH-CAM's gap can be far too wide: by 1 to 3 eV in the monoxides from MnO to NiO (Liu et al., 2020, J. Phys.: Condens. Matter 32, 015502). In our tests it is 0.7 eV too wide in TiO₂, whose shell is empty, and in LiCoO₂, whose cobalt has no moment, it is 6.5 eV where HSE06 gives 4.2.", "As the Fermi level rises through the gap, the defect's charge goes from 0 to −2. (0/−2) lies 1.34 eV above the valence-band top and 3.06 eV below the conduction-band bottom. It takes more than one electron at once, but there the charge −1 lies 0.04 eV higher, so near that a negative U isn't shown. No positive state was found to be stable in the gap.", "Counting from the valence-band top, the study from r²SCAN's energies, in HSE06's gap of 3.0 eV, has (0/−1) not settled; (−1/−2) at 0.81 eV. That puts (−1/−2) 2.21 eV below HSE06's conduction-band bottom. That study's energy at a charge of −1 isn't plain r²SCAN's, whose self-interaction tends to spread a carrier. The trapped hole's energy is taken from its orbital, as calculated in the same structure without that carrier.", "At a charge of −2, its 8 nearest O (at first 2.72 Å away) move about 0.05 Å outwards. At a charge of 0, its 8 nearest O (at first 2.72 Å away) move by up to 0.1 Å outwards and 0.4 Å inwards, and two O have formed a bond of 1.55 Å.", "At a charge of 0, DD-RSH-CAM leaves a force of 1.8 eV/Å, net of any in the perfect cell, on an atom, so that state might gain up to some tenths of an eV by relaxing. With self-interaction taken out, the study in r²SCAN traps a hole 0.81 eV from the valence-band top, at a charge of −1. Methods can differ by half an eV or more on such a carrier, even on one structure."], "on_the_method": {"known_error": "This sort of defect wasn't checked systematically, but donors' levels deeper than 0.1 eV were 0.4 eV from measured ones on average, and anion vacancies' 0.2 eV."}}, "run_times": {"this_property": ["Our DFT code, r²SCAN DFPT permittivity and Born charges with their ground state (15 atoms, 4×4×4 k-mesh, further k-points of its own for the field's response): 28 s on 16 vCPUs (AMD EPYC).", "Our DFT code, RPA@r²SCAN dielectric matrix at one q-point with its ground state (15 atoms, 3 k-points, 977 empty bands, 150 eV screening cutoff): 17 s on 16 vCPUs (Intel Xeon).", "Our DFT code, DD-RSH-CAM single point (15 atoms, 45 k-points): 27 s on 16 vCPUs (AMD EPYC).", "Our DFT code, DD-RSH-CAM's screened stand-in single point with band energies (15 atoms, 45 k-points, bands at 1 k-point): 37 s on 16 vCPUs (AMD EPYC).", "Our DFT code, r²SCAN single point (15 atoms, 45 k-points): 9 s on 4 vCPUs (Intel Xeon).", "Our DFT code, HSE06 single point with band energies (15 atoms, 45 k-points, bands at 1 k-point): 44 s on 16 vCPUs (AMD EPYC).", "Our DFT code, r²SCAN single point with band energies (15 atoms, 5×5×5 k-mesh, bands at 4 k-points): 12 s on 4 vCPUs (Intel Xeon).", "Our DFT code, r²SCAN DFPT Γ-point phonons, permittivity and Born charges with their ground state (15 atoms, 4×4×4 k-mesh, further k-points of its own for the field's response): 43 s on 16 vCPUs (AMD EPYC).", "pydefect, finite-size charge corrections, 18 runs: 2 to 3 s each on 4 vCPUs (AMD EPYC), summing to 46 s.", "Its runs, timed or not, include those on the perfect crystal, and the semilocal search for the defect's structures."]}}